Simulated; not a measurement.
{"material": "amorphous C₉₅Si₅ at 3.450 g/cm³", "nominal_atomic_percent": {"C": 95.0, "Si": 5.0}, "how_its_cells_were_made": "Learned potentials (NEPs) cooled 6 melts of about 100 atoms (starting temperature 6000 to 6200 K) at 13 to 210 K/ps, at the stated density. Of several coolings of each, the amorphous one of lowest energy was annealed by the learned potential PET-MAD. The amorphous ones were 6 from NEP89. VASP, in r²SCAN+rVV10 without spin, then relaxed each glass's atoms at 0 K. Springs hindered gas molecules from forming while it was hot. The density is an input. So fast a quench leaves far more dangling bonds than a real film has, and the composition may really crystallise or unmix.", "cells": 6, "density": {"method": "It's an input.", "g_per_cm3": 3.45}, "pressure": {"method": "The static pressure at that density, in r²SCAN+rVV10 by our DFT code.", "known_error": "It was within 1.5 GPa of VASP's in 19 films. It depends on the quench, and isn't a prediction of a deposited film's stress.", "caution": "Some of these results are doubtful; see the notes after them.", "gpa": 18.1, "notes_on_the_results": {"caution": ["At this density the quenched network is strongly compressed, so the values below aren't those of a film that is free of stress."]}}, "thermal_conductivity": {"method": "Calculated by the harmonic theory of Allen and Feldman, in r²SCAN+rVV10 without spin, by our plane-wave PAW DFT code. That relaxed each cell's atoms again at its volume, to 0.003 eV/Å, and found its force constants by perturbation theory, at 500 eV and the k-point (¼, ¼, ¼). They were interpolated to 4×4×4 wavevectors, with the long-ranged forces of the Born charges. Those forces are left out in cells 2, 3, 4, 5 and 6, where the filled and empty levels at that k-point, which may be a defect's, lie within 0.5 eV, and the levels there are smeared by 0.05 eV. A mode's diffusivity sums its couplings to the others by the heat flux, and we gave that sum's delta function a Gaussian's standard deviation of 3.1 meV, which is four spacings of the lower half of the modes. The modes have Bose–Einstein statistics, and the structure is frozen at every temperature. Anharmonicity, the long free paths of sound waves, any electrons' heat and a film's interfaces are left out.", "known_error": "It failed its check, and can read far too low. For 17 films of silicon nitride, silicon and carbon at room temperature, it gave a median 0.7 of the measured value, and 0.4 to 1.0 for eight in ten. It told them apart no better than one constant does. Hydrogenated silicon came out at a third of the measured value, and a bulk diamond-like carbon at under a tenth. Three carbon films read 0.8 to 1.5 at room temperature, and 0.4 to 0.9 at 100 K.", "numerical_tests": "In tests on ten networks' cells, more k-points moved the value at 300 K by 1% or less, and the Born charges' forces by up to 3%. Twice the atoms raised silicon's by 11%. VASP's force constants, with our own sum, agreed within about 1% in one cell.", "cautions": ["Some of these results are doubtful; see the notes after them."], "at_300_k_w_per_m_k": 2.22, "its_standard_error_over_the_cells": 0.05, "by_cell_at_300_k_w_per_m_k": {"1": 2.32, "2": 2.2, "3": 2.08, "4": 2.3, "5": 2.08, "6": 2.36}, "thermal_diffusivity_at_300_k_mm2_per_s": 1.08, "by_temperature_w_per_m_k": {"100 K": 0.432, "150 K": 0.873, "200 K": 1.35, "250 K": 1.81, "300 K": 2.22, "400 K": 2.85, "500 K": 3.28, "600 K": 3.57}, "notes_on_the_results": {"cautions": ["In every cell, halving or doubling the Gaussian changes the value at 300 K by 13 to 21%.", "In every cell, halving or doubling the Gaussian changes the value at 100 K by 41 to 58%."]}}, "minimum_thermal_conductivity": {"method": "Cahill and Pohl's formula, for comparison, with the speeds of sound from Voigt's averages of VASP's r²SCAN+rVV10 elastic constants. For those a learned potential proposed how the ions follow a strain.", "known_error": "For 17 films, the value at 300 K was a median 0.75 of the measured one, and 0.55 to 1.5 for eight in ten. It told them apart no better than one constant does.", "longitudinal_and_transverse_speeds_km_per_s": [16.1, 10.3], "at_300_k_w_per_m_k": 1.8, "at_high_temperature_w_per_m_k": 6.1}, "thermodynamics": {"method": "Our harmonic sums over the same r²SCAN+rVV10 modes of our DFT code, at constant volume.", "known_error": "They weren't checked against measurements. They leave out anharmonicity, expansion, the glass transition and the configurational entropy.", "heat_capacity_j_per_g_k": {"100 K": 0.0486, "150 K": 0.143, "200 K": 0.276, "250 K": 0.433, "300 K": 0.597, "400 K": 0.898, "500 K": 1.14, "600 K": 1.31}, "vibrational_entropy_at_300_k_j_per_k_and_mole_of_atoms": 3.61, "zero_point_energy_mev_per_atom": 170.0}, "vibrations": {"method": "Our sums over the same harmonic r²SCAN+rVV10 modes and Allen–Feldman diffusivities of our DFT code, with the cells pooled. A participation ratio is 1 where all atoms share a mode's energy equally.", "known_error": "They weren't checked against measurements. In four cells of various glasses, VASP's wavenumbers agreed within about 5 cm⁻¹ (root mean square). So small a cell describes the lowest band poorly, and overstates a localised mode's participation ratio.", "columns": ["per cent of the modes", "their mean diffusivity in mm²/s", "per cent of the conductivity at 300 K", "their mean participation ratio at Γ", "per cent of the infrared intensity at Γ, by the Born charges of cell 1"], "by_wavenumber_per_cm": {"0 to 100": [0.1, 9.379, 2.3, null, 0.0], "100 to 200": [0.6, 4.694, 8.7, 0.05, 0.0], "200 to 300": [1.9, 2.907, 15.0, 0.11, 1.9], "300 to 400": [4.2, 1.34, 13.4, 0.21, 6.3], "400 to 500": [5.6, 1.16, 13.5, 0.35, 8.0], "500 to 600": [7.1, 1.046, 12.8, 0.52, 4.4], "600 to 700": [8.5, 0.971, 11.7, 0.55, 11.1], "700 to 800": [8.8, 0.912, 9.1, 0.55, 6.7], "800 to 900": [9.4, 0.745, 6.2, 0.53, 8.8], "900 to 1000": [9.8, 0.554, 3.7, 0.47, 8.2], "1000 to 1100": [11.2, 0.366, 2.1, 0.43, 17.5], "1100 to 1200": [11.7, 0.232, 1.0, 0.41, 9.1], "1200 to 1300": [10.3, 0.135, 0.4, 0.31, 9.0], "1300 to 1400": [6.9, 0.073, 0.1, 0.19, 6.1], "1400 to 1500": [2.7, 0.028, 0.0, 0.08, 2.6], "1500 to 1600": [0.6, 0.002, 0.0, 0.03, 0.1], "1600 to 1700": [0.3, 0.0, 0.0, 0.02, 0.2], "1700 to 1800": [0.3, 0.001, 0.0, 0.02, 0.0]}}, "run_times": ["r²SCAN+rVV10 relaxation, perturbation theory with a field and Allen–Feldman sums in our DFT code (100 atoms): 311 s on 16 vCPUs (AMD EPYC).", "r²SCAN+rVV10 relaxation, perturbation theory and Allen–Feldman sums in our DFT code, 5 runs (100 atoms): 169 to 289 s each on 16 vCPUs (AMD EPYC)."]}